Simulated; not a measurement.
{"formula": "RbTi2(PO4)3", "space_group": "R-3c", "property": "Bader charges", "method": {"name": "r²SCAN, with Bader's analysis of the density", "program": "our DFT code", "known_error": "In our tests on over 100 crystals, our DFT code's and VASP's mean charges of an element differed by 0.01 e in the median, and by about 0.3 e at most, in perchlorates, where our DFT code's match a calculation with all the electrons."}, "notes": ["A Bader charge is not an oxidation state: in a salt it's usually smaller, and in an alloy it also counts how the atoms share the space.", "Our own script averages the atoms' charges, and gives any maximum of the density on a bond between two like atoms of a non-metal or metalloid to those atoms.", "The remaining notes are on the crystal's structure and ground state.", "In a wide-gap oxide of Ti, V, Nb, Ta, Mo or W, the gap in r²SCAN is typically 0 to 15% below the measured edge of absorption, by our tests."], "values": {"mean_charges_e": {"Rb": 0.9, "Ti": 2.48, "P": 3.91, "O": -1.47}, "mean_basin_volumes_Å3": {"Rb": 25.1, "Ti": 6.8, "P": 2.7, "O": 15.6}}, "structure": {"cell": {"a": 8.335, "c": 23.659}, "sites": [["Rb", "6b", 0, 0, 0], ["Ti", "12c", 0, 0, 0.1511], ["P", "18e", 0.2794, 0, 0.25], ["O", "36f", 0.0314, 0.2011, 0.898], ["O", "36f", 0.0657, 0.2121, 0.1995]], "relaxed_in": "r²SCAN", "starting_structure": "a measured one from the Crystallography Open Database"}, "ground_state": {"method": "r²SCAN", "program": "our DFT code", "energy_above_hull_meV_per_atom": 0, "magnetic_order": "none"}, "run_times": {"this_property": ["Our DFT code, r²SCAN single point with Bader charges (36 atoms, 108 k-points): 26 s on 16 vCPUs (AMD EPYC)."]}}